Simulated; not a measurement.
{"formula": "CrV3Se8", "space_group": "R-3m", "property": "one free layer's structure and bands, and the energy to peel it off the crystal", "method": {"name": "r²SCAN+rVV10", "program": "dft", "known_error": "Layers with moments or a Hubbard U are all but untested against measurement, and in our tests of r²SCAN+rVV10 on others its exfoliation energies lay within the wide scatter of measurements for three crystals and 35% under the one measurement for a fourth, and of gapless layers only graphene has been compared, whose work function it put 0.3 eV too low."}, "notes": ["The layer's values leave out spin–orbit coupling.", "The free layer keeps the order of spins that it has within the crystal, and no other was tried.", "r²SCAN can give a metal moments that the real one lacks, so the layer's may be false, and so may the bands that it has with them.", "The shortest contact between the crystal's layers is Se–Se.", "The layer was relaxed with about 14 Å of vacuum between its images, keeping its symmetry, and wasn't tested for distortions or unstable vibrations. Its cell is converged to about 0.3% by its stress, with any steps made between relaxations in fixed cells.", "The space group and the ground state are the bulk crystal's, as are the sizes of the errors in the later notes, though their warnings about the method hold for the layer too.", "The remaining notes are on the crystal's structure and ground state.", "Without a U, r²SCAN+rVV10 can turn an insulating sulfide or selenide with moments into a metal, as r²SCAN did GaV₄S₈ in our tests, though most such metals had no gap in HSE06 either.", "r²SCAN+rVV10 can give a metal moments that are too large, or that the real one lacks, and can choose the wrong order."], "caution": "Some of these results are doubtful; see the notes after them.", "structure": {"free_layer": {"layer_group_in_its_standard_setting": "p-3m1", "cell": {"a": 6.758, "b": 6.758, "gamma": 120.0}, "columns": ["element", "x", "y", "height_Å", "moment_within_its_sphere_μB"], "atoms": [["Cr", 0.0, 0.0, 0.0, 2.5], ["V", 0.0, 0.5, 0.0, -1.12], ["V", 0.5, 0.0, 0.0, -1.12], ["V", 0.5, 0.5, 0.0, -1.12], ["Se", 0.3319, 0.1659, -1.548, 0.05], ["Se", 0.834, 0.1659, -1.548, 0.05], ["Se", 0.834, 0.6681, -1.548, 0.05], ["Se", 0.3333, 0.6667, -1.544, 0.09], ["Se", 0.6667, 0.3333, 1.544, 0.09], ["Se", 0.1659, 0.3319, 1.548, 0.05], ["Se", 0.1659, 0.834, 1.548, 0.05], ["Se", 0.6681, 0.834, 1.548, 0.05]], "relaxed_in": "r²SCAN+rVV10"}, "bulk_crystal": {"cell": {"a": 6.758, "c": 18.969}, "sites": [["Cr", "3a", 0, 0, 0], ["V", "9e", 0.5, 0, 0], ["Se", "6c", 0, 0, 0.2522], ["Se", "18h", 0.1662, 0.8338, 0.0816]], "relaxed_in": "r²SCAN+rVV10", "starting_structure": "a calculated one from the Alexandria database"}}, "values": {"exfoliation_energy_meV_per_Å2": 21.7, "exfoliation_energy_meV_per_atom": 72, "exfoliation_energy_from_a_better_stacking_meV_per_Å2": 22.9, "layer_band_gap_eV": 0.0, "layer_states_at_fermi_level_per_eV_per_atom": 0.57, "layer_work_function_eV": 5.64, "layer_magnetic_order": "ferrimagnetic", "layer_net_moment_μB_per_formula_unit": 0.49, "layer_thickness_between_outermost_nuclei_Å": 3.1, "layer_strain_when_freed_percent": 0.0, "layer_spacing_in_the_crystal_Å": 6.32, "shortest_contact_between_layers_Å": 3.77}, "ground_state": {"method": "r²SCAN+rVV10", "program": "dft", "energy_above_hull_meV_per_atom": 35, "magnetic_order": "ferrimagnetic", "kind_of_order_is_decided_in_this_method": false}, "notes_on_the_results": {"notes": ["By an estimate from runs of rigid layers, the crystal would gain 1.2 meV/Å² by sliding its layers to another stacking.", "The remaining notes are on the crystal's structure and ground state.", "The magnetic order is undecided, since the lowest states are too close to rank with confidence.", "Against the structure on which the magnetic orders were first compared, the lowest one's relaxation strains the crystal by up to 1.3%."]}, "run_times": {"this_property": ["r²SCAN+rVV10 single point, 10 runs (12 atoms, spin-polarised): from 10 s (64 k-points, cell with vacuum) to 2.4 min (704 k-points) on 16 vCPUs, summing to 8.3 min.", "r²SCAN+rVV10 relaxation in a fixed cell, 2 runs (12 atoms, 64 k-points, spin-polarised, cell with vacuum): 15 s (3 steps) and 16 s (4 steps) on 16 vCPUs.", "r²SCAN+rVV10 single point with band energies (12 atoms, 64 k-points, bands at 57 k-points, spin-polarised, cell with vacuum): 31 s on 16 vCPUs (AMD EPYC).", "Together these used 2.5 vCPU-hours."]}}